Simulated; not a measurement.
{"formula": "NiPt", "space_group": "Cmm2", "property": "orbital make-up of the electronic states", "method": {"name": "r²SCAN, with Löwdin's projections of the states", "program": "our DFT code", "known_error": "In our tests on 61 crystals, our DFT code and VASP agreed within 0.05 eV on a centre and 1 point on a share nine times in ten, but another choice of orbitals often changes a share by 10 to 60% of itself, and typically moves a centre by 0.1 eV, or by 0.3 for an early metal's d and 0.7 for a metal's p."}, "notes": ["Our DFT code projects the states on free atoms' orbitals, made orthogonal by Löwdin's method, and our own script averages over energy, so counts and shares are approximate.", "A shell's centre is the mean energy of the middle 80% of its filled states, over all its element's atoms, and its marks are the means around their 10% and 90% points. Its count includes its share of the bonds, so a formally empty shell has one too.", "Energies are from the Fermi level, and states are counted down to −12 eV. A shell may have gaps between its marks, so its centre is a mean and needn't be a level. Weight in a distant band can pull a mark far out, and the centre too.", "Densities of states are of both spins, and are converged to about 5%, except beside narrow peaks and in dips. Those at the Fermi level are averaged over about 0.1 eV, so beside a steep edge they take in its tail.", "The rest of the states lies in shells that aren't named, such as most elements' outer s, or in no orbital, as between the atoms. Most metals' empty p shells aren't projected on, so their neighbours' counts and shares take in part of that weight.", "These states are calculated without spin–orbit coupling, which would split Pt 5d.", "The remaining notes are on the crystal's structure and ground state.", "r²SCAN can give a metal moments that are too large, or that the real one lacks, and can choose the wrong order."], "caution": "The crystal's structure or ground state is in some doubt; see the notes after the results.", "values": {"filled_shells": {"Ni 3d": {"electrons_per_atom": 8.7, "centre_eV": -2.21, "lower_mark_eV": -4.3, "upper_mark_eV": -0.7}, "Pt 5d": {"electrons_per_atom": 9.0, "centre_eV": -3.72, "lower_mark_eV": -6.2, "upper_mark_eV": -0.9}}, "states_at_the_fermi_level_per_eV_per_atom": 0.95, "mean_states_per_eV_per_atom_in_ranges_from_the_fermi_level": {"−1.5 to 0 eV": 1.5, "−0.3 to 0 eV": 0.99, "0 to 0.3 eV": 0.88, "0 to 1.5 eV": 0.64}, "shares_at_the_fermi_level_percent": {"Ni 3d": 56, "Pt 5d": 37, "the rest": 8}, "states_at_the_fermi_level_per_eV_per_atom_of_its_element": {"Ni 3d": 1.06, "Pt 5d": 0.7}}, "structure": {"cell": {"a": 5.336, "b": 7.471, "c": 7.992}, "sites": [["Ni", "2a", 0, 0, 0], ["Ni", "2a", 0, 0, 0.3042], ["Ni", "2a", 0, 0, 0.647], ["Ni", "2b", 0, 0.5, 0.3177], ["Ni", "4c", 0.25, 0.25, 0.153], ["Pt", "2b", 0, 0.5, 0.0078], ["Pt", "2b", 0, 0.5, 0.6474], ["Pt", "4c", 0.25, 0.25, 0.4675], ["Pt", "4c", 0.25, 0.25, 0.8276]], "relaxed_in": "r²SCAN", "starting_structure": "a calculated one from the Alexandria database"}, "ground_state": {"method": "r²SCAN", "program": "our DFT code", "energy_above_hull_meV_per_atom": 56, "magnetic_order": "ferromagnetic"}, "notes_on_the_results": {"notes": ["Within 1.5 eV of the Fermi level the density of states, per eV and atom and averaged over about 0.1 eV, is highest (2.10) at −1.30 eV. Within 1.5 eV of the Fermi level it is lowest (0.29) at the upper end of that range.", "The remaining notes are on the crystal's structure and ground state.", "The crystal lies 56 meV per atom above another structure of this formula, one from the Materials Project in space group P4/mmm."]}, "run_times": {"this_property": ["Our DFT code, r²SCAN single point with density of states (12 atoms, 320 k-points, 2,025-point k-mesh for the density of states, spin-polarised): 2.2 min on 16 vCPUs (AMD EPYC)."]}}